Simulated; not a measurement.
{"material": "amorphous Sr₀.₆Ta₀.₄O₁.₆ on monolayer MoS₂", "family": "amorphous insulators on monolayer channels", "design": {"channel": "MoS2", "host": "Sr", "guest": "Ta", "share": 0.4, "nitrogen": 0}, "what": "one cell of amorphous Sr₀.₆Ta₀.₄O₁.₆", "formula": "Sr24Ta16O64", "method": "Quenched from the melt with the learned potential PET-MAD, which also gave the vibrations, and relaxed with its cell in r²SCAN (our DFT code). The gap with vibrations is from one snapshot, so its difference from the gap at rest is noisy. A gap is at Γ. It passes over one filled level for every 20 anions, and up to as many empty ones that are spread over fewer than ten atoms. The optical permittivity is from r²SCAN in VASP.", "check_against_measurements": {"summary": "This method failed its check, against 20 barriers for holes by photoemission on MoS₂ and WS₂ of one or more layers. A change of insulator was 1.31 eV off (root mean square), where 0.5 was allowed and predicting no change gives 1.28. The values were 1.0 eV off, and the worst, one each of TiO₂ and ZnO, 2.5 eV. Three changes of channel on silica were 0.95 eV off, against 0.57. Six conduction edges by internal photoemission were from 0.4 eV too low to 1.4 eV too high. These figures are from before hydrogen was tethered to the anions in the melt. The channel's gap, which the barrier for electrons subtracts, is unchecked, as are the density, the permittivity and the bonds.", "properties": {}}, "caveats": ["By our own rule, a cell is partly crystallised if its cations' strongest Bragg peak is over half a perfect crystal's. Glassy ones have 0.15 to 0.4 of it, and some lie between.", "The hybrid's gaps of these glasses can miss those of real films by about 2 eV either way. Silica's is 9.9 eV against a measured 8.9 (Afanas'ev and Stesmans, 2000)."], "quench_ps": 13.8, "partly_crystallised": false, "density_g_cm3": 5.528, "optical_permittivity_zz": 3.131, "gap_ev": {"r2scan": 3.884, "hse06": 4.866, "dielectric_dependent_pbe0": 6.208, "dielectric_dependent_pbe0_with_vibrations": 6.055}, "cations": {"Sr": {"anions_around": 6.5, "median_bond_angstrom": 2.561}, "Ta": {"anions_around": 4.812, "median_bond_angstrom": 1.878}}, "largest_force_left_ev_angstrom": 0.032, "structure_from_learned_potential": {"lattice_angstrom": [[12.219, 0.0, 0.0], [0.0, 12.219, 0.0], [0.0, 0.0, 12.219]], "sites_fractional": [["O", 0.2296, 0.4473, 0.444], ["O", 0.7947, 0.4166, 0.2902], ["O", 0.6888, 0.2121, 0.3178], ["O", 0.9977, 0.7232, 0.4061], ["O", 0.7869, 0.7751, 0.9093], ["O", 0.337, 0.283, 0.1575], ["Ta", 0.6342, 0.8132, 0.9011], ["Ta", 0.9148, 0.4813, 0.6699], ["Sr", 0.5385, 0.6163, 0.2117], ["O", 0.6222, 0.8383, 0.7532], ["Sr", 0.256, 0.4649, 0.7514], ["O", 0.8003, 0.0664, 0.1072], ["O", 0.4271, 0.1594, 0.3426], ["Ta", 0.681, 0.3346, 0.2308], ["Ta", 0.7869, 0.2131, 0.7237], ["O", 0.5486, 0.4066, 0.2468], ["Sr", 0.4345, 0.8559, 0.6759], ["Ta", 0.599, 0.8327, 0.4325], ["O", 0.8611, 0.8394, 0.1305], ["O", 0.1184, 0.3015, 0.8662], ["Sr", 0.8701, 0.8594, 0.3343], ["Sr", 0.1848, 0.9279, 0.1204], ["Sr", 0.7648, 0.7264, 0.6736], ["O", 0.7042, 0.3187, 0.8045], ["O", 0.7232, 0.7481, 0.4772], ["O", 0.9277, 0.4761, 0.8399], ["Sr", 0.4347, 0.0227, 0.9504], ["O", 0.2224, 0.1085, 0.207], ["O", 0.9227, 0.1158, 0.6721], ["O", 0.0736, 0.2614, 0.4751], ["Sr", 0.1585, 0.6378, 0.3269], ["O", 0.3805, 0.5908, 0.0543], ["O", 0.8937, 0.0418, 0.442], ["O", 0.251, 0.6832, 0.5021], ["Ta", 0.9442, 0.081, 0.1526], ["O", 0.7307, 0.0863, 0.7817], ["Sr", 0.6842, 0.1547, 0.9674], ["O", 0.9256, 0.3198, 0.7134], ["O", 0.9642, 0.351, 0.0311], ["Sr", 0.1102, 0.0963, 0.3672], ["O", 0.5285, 0.7886, 0.305], ["O", 0.9167, 0.4343, 0.5187], ["O", 0.1636, 0.4839, 0.1345], ["Ta", 0.0863, 0.414, 0.4788], ["Sr", 0.1466, 0.2632, 0.0921], ["Sr", 0.8606, 0.2528, 0.4232], ["Sr", 0.5819, 0.4315, 0.6866], ["O", 0.53, 0.9355, 0.524], ["O", 0.9098, 0.8702, 0.639], ["O", 0.5092, 0.1518, 0.1029], ["Ta", 0.9507, 0.002, 0.5763], ["O", 0.7674, 0.5171, 0.6568], ["Sr", 0.3794, 0.3642, 0.3451], ["Ta", 0.2264, 0.5966, 0.055], ["O", 0.628, 0.6095, 0.8379], ["O", 0.4776, 0.2161, 0.8732], ["O", 0.6781, 0.9422, 0.3574], ["O", 0.5121, 0.2382, 0.6232], ["O", 0.6344, 0.7469, 0.0649], ["O", 0.618, 0.951, 0.9634], ["O", 0.9569, 0.6311, 0.6823], ["O", 0.0113, 0.9745, 0.241], ["Sr", 0.084, 0.7597, 0.5824], ["Sr", 0.9108, 0.9991, 0.8692], ["O", 0.3913, 0.9812, 0.1533], ["O", 0.0912, 0.4534, 0.6324], ["O", 0.4056, 0.5066, 0.6037], ["Ta", 0.3859, 0.6142, 0.4977], ["O", 0.4932, 0.7175, 0.5305], ["Sr", 0.5982, 0.94, 0.1746], ["Ta", 0.5016, 0.5963, 0.9262], ["O", 0.1827, 0.7188, 0.1334], ["Ta", 0.3817, 0.132, 0.2004], ["O", 0.979, 0.2072, 0.2336], ["O", 0.8839, 0.1999, 0.8812], ["O", 0.4333, 0.4839, 0.8504], ["O", 0.3926, 0.0422, 0.7418], ["Ta", 0.9719, 0.3269, 0.8827], ["O", 0.0971, 0.9939, 0.5421], ["O", 0.1731, 0.5893, 0.9134], ["Sr", 0.4769, 0.3422, 0.0348], ["O", 0.5803, 0.5202, 0.0331], ["Ta", 0.4202, 0.1914, 0.7335], ["O", 0.2292, 0.8267, 0.7179], ["O", 0.0357, 0.0789, 0.033], ["O", 0.7638, 0.6596, 0.2358], ["O", 0.263, 0.9423, 0.9426], ["O", 0.0313, 0.4865, 0.3526], ["Sr", 0.9512, 0.4725, 0.1752], ["Sr", 0.8452, 0.5911, 0.4106], ["Ta", 0.7868, 0.717, 0.0966], ["Sr", 0.5925, 0.1164, 0.4717], ["O", 0.1005, 0.0371, 0.7789], ["Sr", 0.1116, 0.2053, 0.68], ["O", 0.4787, 0.7541, 0.9054], ["O", 0.4048, 0.5655, 0.3553], ["O", 0.8721, 0.5999, 0.0392], ["O", 0.697, 0.321, 0.0791], ["Ta", 0.1691, 0.913, 0.8276], ["Sr", 0.9835, 0.6648, 0.8847], ["O", 0.2942, 0.2724, 0.7117], ["Sr", 0.746, 0.4679, 0.9387], ["O", 0.0499, 0.8465, 0.8927], ["O", 0.7393, 0.2266, 0.5795]]}, "structure_after_r2scan": {"lattice_angstrom": [[12.015, -0.079, -0.131], [-0.079, 12.218, 0.049], [-0.131, 0.049, 12.324]], "sites_fractional": [["O", 0.2344, 0.4671, 0.4524], ["O", 0.789, 0.4184, 0.2797], ["O", 0.6833, 0.2131, 0.3169], ["O", 0.995, 0.7015, 0.4103], ["O", 0.7901, 0.7999, 0.9216], ["O", 0.3264, 0.2806, 0.1529], ["Ta", 0.633, 0.8288, 0.9043], ["Ta", 0.9154, 0.4814, 0.6648], ["Sr", 0.542, 0.6225, 0.2105], ["O", 0.6272, 0.8398, 0.7555], ["Sr", 0.2564, 0.4644, 0.7574], ["O", 0.7868, 0.0609, 0.1131], ["O", 0.422, 0.169, 0.3465], ["Ta", 0.6723, 0.3321, 0.2249], ["Ta", 0.7922, 0.2083, 0.7235], ["O", 0.5404, 0.4066, 0.2396], ["Sr", 0.4381, 0.8611, 0.6692], ["Ta", 0.5929, 0.8326, 0.4263], ["O", 0.8735, 0.8618, 0.1356], ["O", 0.1225, 0.3102, 0.8756], ["Sr", 0.8707, 0.8451, 0.3525], ["Sr", 0.1897, 0.9186, 0.134], ["Sr", 0.7544, 0.7211, 0.661], ["O", 0.7153, 0.319, 0.8002], ["O", 0.7133, 0.7373, 0.4655], ["O", 0.9231, 0.4787, 0.831], ["Sr", 0.4143, 0.0286, 0.9587], ["O", 0.2183, 0.1052, 0.2119], ["O", 0.926, 0.0984, 0.6888], ["O", 0.0902, 0.2629, 0.4787], ["Sr", 0.155, 0.6344, 0.3278], ["O", 0.3853, 0.59, 0.0558], ["O", 0.9015, 0.0578, 0.4391], ["O", 0.2523, 0.6936, 0.4951], ["Ta", 0.9352, 0.0459, 0.1625], ["O", 0.7287, 0.0857, 0.7851], ["Sr", 0.6816, 0.1579, 0.9651], ["O", 0.9327, 0.3169, 0.7127], ["O", 0.9512, 0.3659, 0.0252], ["Sr", 0.112, 0.0905, 0.3738], ["O", 0.5209, 0.7963, 0.2976], ["O", 0.9215, 0.4285, 0.515], ["O", 0.1674, 0.4799, 0.1358], ["Ta", 0.09, 0.4153, 0.4806], ["Sr", 0.1271, 0.2528, 0.1015], ["Sr", 0.8648, 0.2546, 0.4099], ["Sr", 0.582, 0.4336, 0.6912], ["O", 0.5263, 0.9377, 0.5153], ["O", 0.8909, 0.8612, 0.5903], ["O", 0.5071, 0.1588, 0.1107], ["Ta", 0.9426, 0.0024, 0.5725], ["O", 0.7658, 0.5137, 0.6342], ["Sr", 0.3656, 0.3735, 0.3328], ["Ta", 0.2286, 0.5944, 0.0569], ["O", 0.6312, 0.5917, 0.8297], ["O", 0.4795, 0.2171, 0.8784], ["O", 0.6838, 0.9404, 0.36], ["O", 0.5191, 0.235, 0.6315], ["O", 0.6411, 0.7646, 0.0691], ["O", 0.6006, 0.9642, 0.9596], ["O", 0.951, 0.6328, 0.6786], ["O", 0.0196, 0.9562, 0.2622], ["Sr", 0.0832, 0.7602, 0.5826], ["Sr", 0.9128, 0.9984, 0.8772], ["O", 0.3893, 0.986, 0.1573], ["O", 0.0908, 0.462, 0.6329], ["O", 0.4037, 0.5169, 0.6165], ["Ta", 0.3822, 0.6131, 0.4994], ["O", 0.493, 0.7188, 0.5286], ["Sr", 0.6035, 0.9577, 0.1763], ["Ta", 0.5101, 0.5931, 0.9242], ["O", 0.1798, 0.7124, 0.136], ["Ta", 0.378, 0.1363, 0.205], ["O", 0.975, 0.179, 0.2313], ["O", 0.8927, 0.1982, 0.8832], ["O", 0.4323, 0.4765, 0.8614], ["O", 0.3918, 0.0408, 0.749], ["Ta", 0.9727, 0.3312, 0.8804], ["O", 0.0928, 0.9897, 0.5543], ["O", 0.1723, 0.59, 0.916], ["Sr", 0.4681, 0.3468, 0.0345], ["O", 0.5923, 0.53, 0.0365], ["Ta", 0.4236, 0.1899, 0.7385], ["O", 0.2397, 0.8346, 0.7078], ["O", 0.0273, 0.0491, 0.0451], ["O", 0.7796, 0.6717, 0.2304], ["O", 0.2582, 0.9032, 0.9506], ["O", 0.034, 0.4677, 0.3453], ["Sr", 0.9487, 0.4882, 0.1706], ["Sr", 0.8341, 0.5792, 0.4102], ["Ta", 0.7968, 0.7377, 0.094], ["Sr", 0.5911, 0.1205, 0.474], ["O", 0.1372, 0.0538, 0.8034], ["Sr", 0.1128, 0.2024, 0.6856], ["O", 0.4877, 0.7493, 0.9039], ["O", 0.4153, 0.5658, 0.3602], ["O", 0.8755, 0.6182, 0.0343], ["O", 0.6886, 0.3215, 0.075], ["Ta", 0.1776, 0.9111, 0.8207], ["Sr", 0.9864, 0.6654, 0.8779], ["O", 0.298, 0.2731, 0.7144], ["Sr", 0.7534, 0.465, 0.9457], ["O", 0.0376, 0.8469, 0.8368], ["O", 0.7521, 0.215, 0.577]]}, "run_times": ["r²SCAN and HSE06 on the channel in our DFT code, 2 runs (3 to 12 atoms): 8 to 30 s each on 16 vCPUs (AMD EPYC, Intel Xeon).", "melt, quench and vibrations of the glass with PET-MAD, 6 runs (104 atoms): 2,223 to 2,954 s each on 4 vCPUs (AMD EPYC).", "r²SCAN relaxation of the glass in our DFT code, 6 runs (104 atoms): 167 to 684 s each on 16 vCPUs (AMD EPYC).", "levels of the glass in our DFT code, once with HSE06 and twice with dielectric-dependent PBE0, 6 runs (104 atoms): 292 to 450 s each on 16 vCPUs (AMD EPYC).", "melt and quench of the film with PET-MAD, 16 runs (116 atoms): 788 to 2,060 s each on 4 vCPUs (AMD EPYC, Intel Xeon).", "relaxation of the sheet on the film with PET-MAD and D3, 16 runs (152 atoms): 304 to 1,054 s each on 4 vCPUs (AMD EPYC, Intel Xeon).", "r²SCAN+rVV10 relaxation of the stack in our DFT code, 16 runs (152 atoms): 74 to 151 s each on 16 vCPUs (AMD EPYC, Intel Xeon)."]}